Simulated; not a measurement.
{"formula": "MnSc6O12", "space_group": "R-3", "property": "Bader charges", "method": {"name": "r²SCAN+U (U = 1.7 eV on Mn), with Bader's analysis of the density", "program": "our DFT code", "known_error": "In our tests on over 100 crystals, our DFT code's and VASP's mean charges of an element differed by 0.01 e in the median, and by about 0.3 e at most, in perchlorates, where our DFT code's match a calculation with all the electrons."}, "notes": ["Sites are numbered by element in the order of the structure's list, and are given only where an element's atoms differ by 0.05 e or more.", "A range is over the atoms of one site, which the magnetic order or its distortion makes unlike.", "A Bader charge is not an oxidation state: in a salt it's usually smaller, and in an alloy it also counts how the atoms share the space.", "Our own script averages the atoms' charges, and gives any maximum of the density on a bond between two like atoms of a non-metal or metalloid to those atoms.", "The remaining notes are on the crystal's structure and ground state.", "In our tests on oxides, the gap in r²SCAN with a U missed measured ones by 0.5 eV on average, and was about as often too wide as too narrow.", "r²SCAN+U can choose the wrong magnetic order, or give one to a crystal that really has none."], "caution": "The crystal's structure or ground state is in some doubt; see the notes after the results.", "structure": {"cell": {"a": 9.135, "c": 8.636}, "sites": [["Mn", "3a", 0, 0, 0], ["Sc", "18f", 0.06, 0.2677, 0.6548], ["O", "18f", 0.0453, 0.225, 0.3982], ["O", "18f", 0.0418, 0.1985, 0.8904]], "relaxed_in": "r²SCAN+U (U = 1.7 eV on Mn)", "starting_structure": "a calculated one from the Alexandria database"}, "values": {"mean_charges_e": {"Mn": 2.04, "Sc": 2.11, "O": -1.22}, "charges_of_unlike_sites_e": {"O1": {"from": -1.31, "to": -1.11}, "O2": -1.27}, "mean_basin_volumes_Å3": {"Mn": 6.8, "Sc": 8.3, "O": 12.6}}, "ground_state": {"method": "r²SCAN+U", "program": "our DFT code", "energy_above_hull_meV_per_atom": 111, "magnetic_order": "ferrimagnetic"}, "notes_on_the_results": {"notes": ["The remaining notes are on the crystal's structure and ground state.", "A distortion to a lower symmetry strains the crystal by up to 2.1% and shifts atoms by up to 0.08 Å, which is averaged out in the structure that is given."]}, "run_times": {"this_property": ["Our DFT code, r²SCAN+U single point with Bader charges (38 atoms, 108 k-points, spin-polarised): 2.1 min on 16 vCPUs (AMD EPYC)."]}}